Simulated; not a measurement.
{"formula": "FeS", "space_group": "P4/nmm", "property": "a calculation that gave no result", "of": {"calculation": "the infrared spectrum"}, "method": {"name": "the infrared spectrum, for the crystal as relaxed in r²SCAN+rVV10", "program": "dft"}, "notes": ["The remaining notes are on the crystal's structure and ground state.", "In square sheets of Fe in tetrahedra, r²SCAN gives moments that are too large, and often a gap. Real crystals with such sheets are mostly metals, with smaller moments or, as in FeSe and LiFeAs, no magnetic order.", "r²SCAN+rVV10 can choose the wrong magnetic order, or give one to a crystal that really has none."], "caution": "The crystal's structure or ground state is in some doubt; see the notes after the results.", "structure": {"origin_choice": 2, "cell": {"a": 3.824, "c": 5.024}, "sites": [["Fe", "2a", 0.75, 0.25, 0], ["S", "2c", 0.25, 0.25, 0.2506]], "relaxed_in": "r²SCAN+rVV10", "starting_structure": "a measured one from the Crystallography Open Database"}, "ground_state": {"method": "r²SCAN+rVV10", "program": "dft", "energy_above_hull_meV_per_atom": 0, "magnetic_order": "antiferromagnetic"}, "notes_on_the_results": {"notes": ["The script that sets up and analyses its runs stopped with an error, which tells nothing about the crystal or the program.", "Perturbation theory here doesn't take r²SCAN+rVV10 with spin. So this calculation moves atoms for the vibrations and the Born charges, and takes the electronic permittivity from HSE06, or failing that from PBEsol.", "The remaining notes are on the crystal's structure and ground state.", "Its volume ends 8% larger than in the measured structure from which it began, which is beyond the usual error.", "Only estimates put some other structures of this formula higher, so one may still be lower. They rest partly on stored DFT results in the DFT code's r²SCAN, shifted by a fit to the scale of the DFT code's r²SCAN+rVV10, and partly on structures that a learned potential relaxed, and DFT didn't.", "In its magnetic order, a distortion strains the crystal by up to 2.0%, which is averaged out in the structure that is given."]}, "run_times": {"this_calculation": ["r²SCAN+rVV10 single point with Berry-phase polarisation, 6 runs (8 atoms, 7×7×7 k-mesh, spin-polarised): 24 to 69 s each on 16 vCPUs (AMD EPYC), summing to 4.7 min.", "r²SCAN+rVV10 finite-difference Γ-point phonons with their ground state (8 atoms, 245 k-points, spin-polarised): 5.5 min on 16 vCPUs (AMD EPYC).", "HSE06 single point (8 atoms, 72 k-points, spin-polarised): 19 min on 16 vCPUs (AMD EPYC).", "HSE06 DFPT permittivity and Born charges with their ground state, stopped by an error, 2 runs (8 atoms, 72 k-points, spin-polarised): 50 to 56 min each on 32 vCPUs (AMD EPYC).", "PBEsol+U single point, 2 runs (8 atoms, spin-polarised): 7 s (72 k-points) and 10 s (245 k-points) on 4 vCPUs (AMD EPYC).", "PBEsol+U single point with band energies, 2 runs (8 atoms, 245 k-points, spin-polarised): 11 s (bands at 23 k-points) and 18 s (bands at 92 k-points) on 4 vCPUs (AMD EPYC).", "PBEsol+U DFPT permittivity and Born charges with their ground state (8 atoms, 144 k-points, 288-point k-mesh for the field's response in a reduced basis, spin-polarised): 1.9 min on 16 vCPUs (AMD EPYC).", "PBEsol+U DFPT permittivity and Born charges with their ground state (8 atoms, 600 k-points, 600-point k-mesh for the field's response in a reduced basis, spin-polarised): 4.1 min on 32 vCPUs (AMD EPYC).", "Together these used 67 vCPU-hours."]}}